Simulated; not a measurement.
{"step": "CH2N* → HCN* + H*", "face": "CoSi₂(111)", "about": "Part of a network of reactions for the thermal atomic layer deposition of CoSi2 on itself. The slab was cut from the crystal at rev-vdW-DF2's lattice (a = 5.349 Å), and is 10.7 Å thick, with its lowest 50% of atoms held and Si outermost. In rev-vdW-DF2 it had the lowest surface energy of 18 endings of 9 low-index faces that aren't polar, each in its smallest cell, at chemical potentials midway between those of the film's equilibria with its two neighbouring solids. In rev-vdW-DF2's tests of this slab with Cl, CO and an adatom, a finer k-mesh than the energies' moved an energy of adsorption by up to 0.02 eV (1.6%), a wider cell (where the site was the same) by 0.01 eV (1.2%), and more held layers by 0.09 eV (7.5%), where the percentages are of those energies' mean size.", "method": "Plane-wave PAW DFT in our DFT code. rev-vdW-DF2 made the structures and vibrations, from starts that learned potentials proposed, and r²SCAN+rVV10, optB88-vdW and RPBE are single points on those structures. optB88-vdW is close kin to rev-vdW-DF2, so their agreement shows little, and RPBE has no dispersion, so it binds large fragments too weakly. A star marks what is adsorbed. Each fragment is alone in its cell on a clean face, where a film that grows is crowded and rough. Energies are electronic, with no zero-point energy unless they say so. The slab is Co36Si72, with its lowest 54 atoms held, in a cell of 1.12 nm² by 27.5 Å, with a dipole correction. Its k-mesh is 2×2 shifted for structures and 3×3 shifted for energies, which are extrapolated from a Gaussian smearing of 0.2 eV. Each energy had a search for lower electronic states. rev-vdW-DF2's also tested for a magnet, and the other methods have spin only where it found one. Wavenumbers are with the slab held still, so by the reduced mass the stretch of a bond to one of its atoms is too low, by up to about half where that atom is much the lighter. Reactants and products are each at their lowest found, and apart, from runs that aren't among those timed here. Atoms count as bonded within 1.22 times the sum of their covalent radii plus 0.1 Å, and hollows of different stacking aren't told apart.", "search": "The learned potential PET-MAD began 18 scans and 40 guesses with the bonds half made, and refined the lowest, which it also tried at 24 other places. Another learned potential climbed from 32 copies of the lowest tops. DFT tried 2 of the lowest paths, and a lower one may exist. Moves between sites and conformers are taken to be faster than the step. One calculator jumped between all these structures, which is the likely cause of any warning on its trajectory's energy.", "known_errors": ["Against 15 barriers of small molecules on Ru, Rh, Ir and NiAl, derived from measurements (three are those of functionals that match molecular beams, one of them RPBE), the mean absolute error was 0.41 eV (46% of the mean size) in rev-vdW-DF2, 0.50 (55%) in r²SCAN+rVV10, 0.35 (39%) in optB88-vdW and 0.16 (18%) in RPBE. On average rev-vdW-DF2 put the 7 from the gas 0.56 eV (77%) too low, the 5 splittings on the surface 0.29 eV (31%) too low and the 3 recombinations 0.28 eV (22%) too high. In rev-vdW-DF2, 29 differences between them of over 0.2 eV (0.87 on average) were 58% off, and 86% had the right sign. So rev-vdW-DF2 missed our pass mark (0.2 eV and 25%, with differences under 50% off and 85% right in sign). RPBE met it. Trends between faces are barely tested. No measured case had a halogen, a precursor or a large ligand, or was on Mo or a silicide.", "A random 162 steps were searched again on PET-MAD alone, about three times as hard and from another seed. In rev-vdW-DF2 its top was over 0.1 eV lower (about 14% of a typical barrier) in 24, and that much higher in 11. Only 10 of the lower ones were converged saddles that lead to the products, and those were at most 0.5 eV lower.", "As a test of the program alone, VASP made r²SCAN+rVV10 single points on the same structures for 1099 steps of smaller fragments without spin. Its barriers differed from our DFT code's by a mean 0.004 eV (0.6% of their mean size), and by at most 0.03."], "outcome": "The top is a saddle that was converged on DFT's forces, with a negative curvature along its mode. DFT relaxations from its two sides gave the structures before and after it. Those could stop at 0.05 eV/Å, so either may be a shelf and no true minimum.", "top_above_the_reactants_eV": {"rev-vdW-DF2": 1.2, "r²SCAN+rVV10": 1.08, "optB88-vdW": 1.29, "RPBE": 1.31, "range": "0.23 eV, 19% of their mean size (0.21 eV without RPBE)"}, "reaction_energy_eV": {"rev-vdW-DF2": 0.21, "r²SCAN+rVV10": 0.04, "optB88-vdW": 0.28, "RPBE": 0.32, "range": "0.28 eV, 132% of their mean size (0.24 eV without RPBE)", "signs": "agree"}, "rates": {"about": "By transition-state theory, at kT/h over the highest in free energy of the top and the two sides, with no tunnelling, diffusion or count of equivalent paths. Where two fragments meet, a constant is per site, and is to be multiplied by both coverages. The adsorbate's atoms vibrate harmonically on a rigid slab, with imaginary modes and those under 50 cm⁻¹ raised to that, which understates the entropy of what is loosely bound.", "°C": [200, 300, 400], "forward": {"rev-vdW-DF2_zero_point_change_to_the_top_eV": -0.17, "rev-vdW-DF2_prefactor_over_the_top_at_300_°C_per_s": "4.2e+12", "log10_rate_constant_per_s": {"rev-vdW-DF2": [1.5, 3.5, 4.9], "r²SCAN+rVV10": [2.9, 4.6, 5.8], "optB88-vdW": [0.7, 2.8, 4.3], "RPBE": [0.4, 2.6, 4.1], "range": [2.5, 2.0, 1.7], "range_without_RPBE": [2.2, 1.8, 1.5]}}, "backward": {"rev-vdW-DF2_zero_point_change_to_the_top_eV": -0.03, "rev-vdW-DF2_prefactor_over_the_top_at_300_°C_per_s": "1.4e+13", "log10_rate_constant_per_s": {"rev-vdW-DF2": [2.8, 4.6, 6.0], "r²SCAN+rVV10": [2.3, 4.3, 5.6], "optB88-vdW": [2.7, 4.6, 5.9], "RPBE": [2.8, 4.7, 6.0], "range": [0.5, 0.4, 0.4], "range_without_RPBE": [0.5, 0.3, 0.4]}}}, "in_rev-vdW-DF2": {"apart": {"CH2N*": "N to 1 Co and 1 Si", "HCN*": "C to 1 Co and 1 Si; N to 1 Co and 1 Si", "H*": "H to 1 Co and 1 Si"}, "along_the_path": {"before": {"eV_against_the_top_on_the_structures_mesh": -0.89, "parting_C1–H2_Å": 1.1, "bonded": "C to 1 Co; N to 1 Co and 1 Si"}, "top": {"eV_against_the_top_on_the_structures_mesh": 0.0, "parting_C1–H2_Å": 1.66, "bonded": "C to 1 Co and 1 Si; H to 1 Si; N to 1 Co and 1 Si"}, "after": {"eV_against_the_top_on_the_structures_mesh": -0.73, "parting_C1–H2_Å": 2.92, "bonded": "C to 1 Co and 1 Si; H to 1 Si; N to 1 Co and 1 Si"}}, "at_the_top": {"bonds_to_the_slab_Å": {"C1–Co(s)": [1.97], "C1–Si(s)": [2.31], "H2–Si(s)": [1.59], "N4–Si(s)": [1.76], "N4–Co(s)": [2.07]}, "own_bonds_Å": {"C1–H3": 1.1, "C1–N4": 1.28}, "bader_charge_e": -1.37, "bader_charges_e": {"C1": 0.43, "H2": -0.41, "H3": 0.12, "N4": -1.51}, "work_function_eV": {"clean": 5.15, "with_it": 4.78}, "d_band_centre_of_the_bonded_atoms_when_clean_eV": -1.26, "largest_move_of_a_slab_atom_Å": 0.2, "wavenumbers_cm-1": "763i 176 269 308 446 469 664 887 1078 1441 1692 3020", "structure_Å": "C1 0.00 0.00 1.42; H2 -1.16 -1.19 1.51; H3 -0.45 0.55 2.25; N4 1.23 -0.33 1.28; Co(s) 0.35 0.28 -0.50; Si(s) -1.59 -0.91 0.00; Si(s) 2.38 -0.94 0.10"}}, "run_times": ["a search for a fragment's poses with the learned potential PET-MAD (112 atoms): 313 s on 16 vCPUs (AMD EPYC).", "a search for a step's saddles with the learned potential PET-MAD (112 atoms): 1,468 s on 16 vCPUs (AMD EPYC).", "rev-vdW-DF2 search for a saddle and its ends in our DFT code, with the learned potential PET-MAD choosing the steps (112 atoms): 947 s on 16 vCPUs (AMD EPYC).", "rev-vdW-DF2 relaxation of a slab in our DFT code (108 atoms): 32 s on 16 vCPUs (AMD EPYC).", "rev-vdW-DF2 single point on a slab in our DFT code, with a search for lower electronic states, 3 runs (108 to 112 atoms): 19 to 485 s each on 16 vCPUs (AMD EPYC).", "r²SCAN+rVV10 single point on a slab in our DFT code, with a search for lower electronic states, 2 runs (108 to 112 atoms): 115 to 218 s each on 16 vCPUs (AMD EPYC).", "optB88-vdW single point on a slab in our DFT code, with a search for lower electronic states, 2 runs (108 to 112 atoms): 45 to 95 s each on 16 vCPUs (AMD EPYC).", "RPBE single point on a slab in our DFT code, with a search for lower electronic states, 2 runs (108 to 112 atoms): 34 to 62 s each on 16 vCPUs (AMD EPYC).", "searches for saddles and their ends with a learned potential, and not DFT (112 atoms): 23 s on one shared H100.", "rev-vdW-DF2 force constants of an adsorbate by finite differences in our DFT code (112 atoms): 483 s on 16 vCPUs (AMD EPYC)."]}